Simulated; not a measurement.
{"formula": "CaMgSiO4", "space_group": "Pnma", "property": "relaxed structure and ground state", "method": {"name": "B3LYP", "program": "dft", "in_general": "The crystal is relaxed with density functional theory in a plane-wave PAW code, using B3LYP, a hybrid functional that was fitted to molecules, with a fifth of exact exchange, with spin. DFT starts from a learned potential's guess (PET-MAD or PET-OMat) where that lies near the starting structure, and from the starting structure too where the guess goes far. A few collinear magnetic orders are tried wherever a moment survives, and the relaxation keeps the starting symmetry unless such an order lowers it. All this is at 0 K, for perfectly ordered crystals, without zero-point energy, spin–orbit coupling, a Hubbard U or long-range dispersion forces. Here r²SCAN relaxes each crystal first and searches its magnetic orders. B3LYP then relaxes it again on a coarser k-mesh, and its energy is corrected to the usual mesh by the change that r²SCAN shows between the two. In HSE06, where we tested it, that leaves an error of about 2 meV per atom in an insulator, and up to 20 in a metal. Where both functionals give a crystal no moments and a gap of over 0.15 eV, and r²SCAN shows that the coarser mesh displaces its structure, that is corrected in the same way."}, "structure": {"cell": {"a": 11.203, "b": 6.401, "c": 4.848}, "sites": [["Ca", "4c", 0.2225, 0.25, 0.4791], ["Mg", "4a", 0, 0, 0], ["Si", "4c", 0.4187, 0.25, 0.9098], ["O", "4c", 0.0501, 0.25, 0.7479], ["O", "4c", 0.4224, 0.25, 0.2437], ["O", "8d", 0.1466, 0.5455, 0.2717]], "relaxed_in": "B3LYP", "starting_structure": "a measured one from the Crystallography Open Database", "before_relaxation": {"space_group": "Pnma", "cell": {"a": 11.11, "b": 6.389, "c": 4.828}, "sites": [["Ca", "4c", 0.2232, 0.25, 0.4775], ["Mg", "4a", 0, 0, 0], ["Si", "4c", 0.4184, 0.25, 0.911], ["O", "4c", 0.051, 0.25, 0.746], ["O", "4c", 0.4223, 0.25, 0.2457], ["O", "8d", 0.1475, 0.5457, 0.2733]]}}, "values": {"volume_Å3_per_atom": 12.42, "density_g_per_cm3": 2.99, "formation_energy_eV_per_atom": -3.241, "band_gap_eV": 6.78, "least_direct_gap_eV": 6.78, "magnetic_order": "none"}, "measured": ["Measured at an unlisted temperature: a = 11.110 Å, b = 6.389 Å and c = 4.828 Å (Pilati et al., Acta Crystallographica B, 1995; COD 2101344). The relaxed volume is 1.4% larger. In the measured cell, the relaxed fractional coordinates put every atom within 0.02 Å of its measured place."], "notes_on_the_results": {"notes": ["Relaxed CaMgSiO₄: space group Pnma, 28 atoms in the primitive cell, 12.42 Å³ per atom, 2.99 g/cm³", "Neighbours: Ca has 6 O at 2.30 to 2.51 Å [CaO₆ octahedron, angles 65 to 110°]. Mg has 6 O (2 at 2.09, 2 at 2.13 and 2 at 2.20 Å) [MgO₆ octahedron, angles 75 to 105°]. Si has 4 O (1 at 1.62, 2 at 1.64 and 1 at 1.66 Å) [SiO₄ tetrahedron, angles 102 to 116°]. O1 has 1 Si at 1.66 Å, 2 Mg at 2.09 Å and 1 Ca at 2.33 Å. O2 has 1 Si at 1.62 Å, 2 Mg at 2.20 Å and 1 Ca at 2.51 Å. O3 has 1 Si at 1.64 Å, 1 Mg at 2.13 Å and 2 Ca at 2.30 and 2.42 Å. The shortest Mg–Si distance is 2.71 Å, Ca–Si 3.03 Å, Mg–Mg 3.20 Å, Ca–Mg 3.50 Å and Si–Si 3.79 Å.", "Formation energy: −3.241 eV per atom, from fcc Ca (space group Fm-3m), hcp Mg (space group P6_3/mmc), Si (space group Fd-3m) and O₂ molecules.", "Magnetism: no moments.", "r²SCAN had relaxed the crystal to 12.14 Å³ per atom.", "Band gap (B3LYP): 6.78 eV, direct, at Γ. On this structure r²SCAN's gap is 5.34 eV, and direct."]}, "run_times": {"this_calculation": ["r²SCAN single point (28 atoms, 24 k-points, spin-polarised): 3 s on one H100 GPU.", "r²SCAN single point, 2 runs (28 atoms): 12 s (18 k-points) and 42 s (120 k-points) on 4 vCPUs (Intel Xeon).", "r²SCAN single point (28 atoms, 120 k-points): 7 s on 16 vCPUs (AMD EPYC).", "r²SCAN relaxation (28 atoms, 24 k-points, 4 steps): 16 s on 4 vCPUs (Intel Xeon 6975P-C).", "B3LYP relaxation (28 atoms, 18 k-points, 6 steps): 1.7 min on 16 vCPUs (AMD EPYC).", "r²SCAN single point with band energies (28 atoms, 24 k-points, bands at 66 k-points): 21 s on 16 vCPUs (AMD EPYC).", "r²SCAN single point with band energies (28 atoms, 24 k-points, bands at 11 k-points): 16 s on 4 vCPUs (Intel Xeon).", "B3LYP single point with band energies (28 atoms, 18 k-points, bands at 1 k-point): 25 s on 16 vCPUs (AMD EPYC).", "Together these used 48 vCPU-minutes and 3 s of an H100."]}}